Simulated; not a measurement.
{"step": "Al(C2H5)Cl* → AlCl* + C2H5*", "face": "θ-CuAl₂(001)", "about": "Part of a network of reactions for the thermal atomic layer deposition of CuAl2 on itself. The slab was cut from the crystal at rev-vdW-DF2's lattice (a = 6.044, c = 4.870 Å), and is 7.1 Å thick, with its lowest 55% of atoms held and Al outermost. In rev-vdW-DF2 it had the lowest surface energy of 29 endings of 9 low-index faces that aren't polar, each in its smallest cell, at chemical potentials midway between those of the film's equilibria with its two neighbouring solids. In rev-vdW-DF2's tests of this slab with Cl, CO and an adatom, a finer k-mesh than the energies' moved an energy of adsorption by up to 0.07 eV (5.8%), a wider cell (where the site was the same) by 0.02 eV (1.8%), and more held layers by 0.10 eV (8.0%), where the percentages are of those energies' mean size. The film is taken to be this form of the crystal, though it may grow in another, or be amorphous.", "method": "Plane-wave PAW DFT in our DFT code. rev-vdW-DF2 made the structures and vibrations, from starts that learned potentials proposed, and r²SCAN+rVV10, optB88-vdW and RPBE are single points on those structures. optB88-vdW is close kin to rev-vdW-DF2, so their agreement shows little, and RPBE has no dispersion, so it binds large fragments too weakly. A star marks what is adsorbed. Each fragment is alone in its cell on a clean face, where a film that grows is crowded and rough. Energies are electronic, with no zero-point energy unless they say so. The slab is Al64Cu24, with its lowest 48 atoms held, in a cell of 1.46 nm² by 25 Å, with a dipole correction. Its k-mesh is 3×3 for structures and 3×3 for energies, which are extrapolated from a Gaussian smearing of 0.2 eV. Each energy had a search for lower electronic states. rev-vdW-DF2's also tested for a magnet, and the other methods have spin only where it found one. Wavenumbers are with the slab held still, so by the reduced mass the stretch of a bond to one of its atoms is too low, by up to about half where that atom is much the lighter. Reactants and products are each at their lowest found, and apart, from runs that aren't among those timed here. Atoms count as bonded within 1.22 times the sum of their covalent radii plus 0.1 Å, and hollows of different stacking aren't told apart.", "search": "The learned potential PET-MAD began 18 scans and 40 guesses with the bonds half made, and refined the lowest, which it also tried at 24 other places. Another learned potential climbed from 32 copies of the lowest tops. DFT tried 4 of the lowest paths, and a lower one may exist. Moves between sites and conformers are taken to be faster than the step. One calculator jumped between all these structures, which is the likely cause of any warning on its trajectory's energy.", "known_errors": ["Against 15 barriers of small molecules on Ru, Rh, Ir and NiAl, derived from measurements (three are those of functionals that match molecular beams, one of them RPBE), the mean absolute error was 0.41 eV (46% of the mean size) in rev-vdW-DF2, 0.50 (55%) in r²SCAN+rVV10, 0.35 (39%) in optB88-vdW and 0.16 (18%) in RPBE. On average rev-vdW-DF2 put the 7 from the gas 0.56 eV (77%) too low, the 5 splittings on the surface 0.29 eV (31%) too low and the 3 recombinations 0.28 eV (22%) too high. In rev-vdW-DF2, 29 differences between them of over 0.2 eV (0.87 on average) were 58% off, and 86% had the right sign. So rev-vdW-DF2 missed our pass mark (0.2 eV and 25%, with differences under 50% off and 85% right in sign). RPBE met it. Trends between faces are barely tested. No measured case had a halogen, a precursor or a large ligand, or was on Mo or a silicide.", "In all 26 whole reactions that were checked against tabulated enthalpies (of metal halides, carbonyls and RuO₄), all four methods put the way from the gaseous precursor to the film too far uphill, by a mean 1.6 to 1.9 eV a molecule (47% to 57% of the mean size). Their spread doesn't show this error, and how it's shared among the steps is unknown.", "A random 162 steps were searched again on PET-MAD alone, about three times as hard and from another seed. In rev-vdW-DF2 its top was over 0.1 eV lower (about 14% of a typical barrier) in 24, and that much higher in 11. Only 10 of the lower ones were converged saddles that lead to the products, and those were at most 0.5 eV lower.", "As a test of the program alone, VASP made r²SCAN+rVV10 single points on the same structures for 1099 steps of smaller fragments without spin. Its barriers differed from our DFT code's by a mean 0.004 eV (0.6% of their mean size), and by at most 0.03."], "outcome": "The top is a saddle that was converged on DFT's forces, with a negative curvature along its mode. DFT relaxations from its two sides gave the structures before and after it. Those could stop at 0.05 eV/Å, so either may be a shelf and no true minimum.", "top_above_the_reactants_eV": {"rev-vdW-DF2": 0.57, "r²SCAN+rVV10": 0.63, "optB88-vdW": 0.56, "RPBE": 0.61, "range": "0.07 eV, 12% of their mean size (0.07 eV without RPBE)"}, "reaction_energy_eV": {"rev-vdW-DF2": 0.28, "r²SCAN+rVV10": 0.39, "optB88-vdW": 0.35, "RPBE": 0.36, "range": "0.11 eV, 32% of their mean size (0.11 eV without RPBE)", "signs": "agree"}, "rates": {"about": "By transition-state theory, at kT/h over the highest in free energy of the top and the two sides, with no tunnelling, diffusion or count of equivalent paths. Where two fragments meet, a constant is per site, and is to be multiplied by both coverages. The adsorbate's atoms vibrate harmonically on a rigid slab, with imaginary modes and those under 50 cm⁻¹ raised to that, which understates the entropy of what is loosely bound.", "°C": [200, 300, 400], "forward": {"rev-vdW-DF2_zero_point_change_to_the_top_eV": -0.03, "rev-vdW-DF2_prefactor_over_the_top_at_300_°C_per_s": "5.0e+12", "log10_rate_constant_per_s": {"rev-vdW-DF2": [6.9, 8.0, 8.7], "r²SCAN+rVV10": [6.3, 7.4, 8.2], "optB88-vdW": [7.0, 8.0, 8.7], "RPBE": [6.5, 7.6, 8.4], "range": [0.7, 0.6, 0.5], "range_without_RPBE": [0.7, 0.6, 0.5]}}, "backward": {"rev-vdW-DF2_zero_point_change_to_the_top_eV": -0.01, "rev-vdW-DF2_prefactor_over_the_top_at_300_°C_per_s": "3.4e+12", "log10_rate_constant_per_s": {"rev-vdW-DF2": [9.5, 10.0, 10.4], "r²SCAN+rVV10": [10.0, 10.5, 10.8], "optB88-vdW": [10.4, 10.7, 11.0], "RPBE": [10.0, 10.4, 10.8], "range": [0.9, 0.7, 0.6], "range_without_RPBE": [0.9, 0.7, 0.6]}}}, "in_rev-vdW-DF2": {"apart": {"Al(C2H5)Cl*": "Al to 2 Al; Cl to 1 Al", "AlCl*": "Al to 4 Al and 1 Cu; Cl to 1 Al", "C2H5*": "C to 1 Al"}, "along_the_path": {"before": {"eV_against_the_top_on_the_structures_mesh": -0.1, "parting_Al1–C2_Å": 2.17, "bonded": "Al to 3 Al; C to 1 Al"}, "top": {"eV_against_the_top_on_the_structures_mesh": 0.0, "parting_Al1–C2_Å": 2.85, "bonded": "Al to 2 Al; C to 1 Al"}, "after": {"eV_against_the_top_on_the_structures_mesh": -0.14, "parting_Al1–C2_Å": 3.68, "bonded": "Al to 3 Al; C to 1 Al"}}, "at_the_top": {"bonds_to_the_slab_Å": {"Al1–Al(s)": [2.56, 2.56], "C2–Al(s)": [2.04]}, "own_bonds_Å": {"C2–H3": 1.11, "C2–H4": 1.11, "C2–C5": 1.53, "C5–H6": 1.1, "C5–H7": 1.1, "C5–H8": 1.1, "Al1–Cl9": 2.14}, "bader_charge_e": "not given, as its basins were doubtful", "work_function_eV": {"clean": 4.06, "with_it": 4.46}, "largest_move_of_a_slab_atom_Å": 0.73, "wavenumbers_cm-1": "80i 45 49 52 74 147 166 211 218 248 415 495 549 850 924 979 1151 1176 1353 1392 1428 1441 2829 2893 2904 2959 2976", "structure_Å": "Al1 0.00 0.00 1.99; C2 -1.98 1.99 2.50; H3 -1.63 1.07 3.02; H4 -3.06 1.98 2.73; C5 -1.31 3.21 3.14; H6 -0.23 3.25 2.91; H7 -1.42 3.21 4.24; H8 -1.76 4.15 2.77; Cl9 0.53 -0.45 4.01; Al(s) -1.57 -1.19 0.35; Al(s) 1.16 1.58 0.34; Al(s) -2.08 2.08 0.46"}}, "run_times": ["a search for a fragment's poses with the learned potential PET-MAD (97 atoms): 1,067 s on 16 vCPUs (AMD EPYC).", "a search for a step's saddles with the learned potential PET-MAD (97 atoms): 1,608 s on 16 vCPUs (AMD EPYC).", "rev-vdW-DF2 search for a saddle and its ends in our DFT code, with the learned potential PET-MAD choosing the steps, 2 runs (97 atoms): 866 to 1,348 s each on 16 vCPUs (AMD EPYC).", "rev-vdW-DF2 relaxation of a slab in our DFT code (88 atoms): 45 s on 16 vCPUs (AMD EPYC).", "rev-vdW-DF2 single point on a slab in our DFT code, with a search for lower electronic states, 3 runs (88 to 97 atoms): 29 to 243 s each on 16 vCPUs (AMD EPYC).", "r²SCAN+rVV10 single point on a slab in our DFT code, with a search for lower electronic states, 2 runs (88 to 97 atoms): 112 to 195 s each on 16 vCPUs (AMD EPYC).", "optB88-vdW single point on a slab in our DFT code, with a search for lower electronic states, 2 runs (88 to 97 atoms): 32 to 69 s each on 16 vCPUs (AMD EPYC).", "RPBE single point on a slab in our DFT code, with a search for lower electronic states, 2 runs (88 to 97 atoms): 34 to 55 s each on 16 vCPUs (AMD EPYC).", "searches for saddles and their ends with a learned potential, and not DFT (97 atoms): 23 s on one shared H100.", "rev-vdW-DF2 force constants of an adsorbate by finite differences in our DFT code, 2 runs (97 atoms): 976 to 1,473 s each on 16 vCPUs (AMD EPYC, Intel Xeon)."]}